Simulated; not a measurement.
{"formula": "MgPt6Ge", "space_group": "P4/mmm", "property": "Bader charges", "method": {"name": "r²SCAN, with Bader's analysis of the density", "program": "our DFT code", "known_error": "In our tests on over 100 crystals, our DFT code's and VASP's mean charges of an element differed by 0.01 e in the median, and by about 0.3 e at most, in perchlorates, where our DFT code's match a calculation with all the electrons."}, "notes": ["Sites are numbered by element in the order of the structure's list, and are given only where an element's atoms differ by 0.05 e or more.", "A Bader charge is not an oxidation state: in a salt it's usually smaller, and in an alloy it also counts how the atoms share the space.", "Our own script averages the atoms' charges, and gives any maximum of the density on a bond between two like atoms of a non-metal or metalloid to those atoms.", "Electrons between the atoms, as in an electride, count as an atom's unless the density has a maximum there.", "The values leave out spin–orbit coupling."], "values": {"mean_charges_e": {"Mg": 1.66, "Pt": -0.41, "Ge": 0.8}, "charges_of_unlike_sites_e": {"Pt1": -0.52, "Pt2": -0.3, "Pt3": -0.41}, "mean_basin_volumes_Å3": {"Mg": 4.9, "Pt": 17.4, "Ge": 11.9}}, "structure": {"cell": {"a": 3.919, "c": 7.885}, "sites": [["Mg", "1a", 0, 0, 0], ["Pt", "1c", 0.5, 0.5, 0], ["Pt", "1d", 0.5, 0.5, 0.5], ["Pt", "4i", 0, 0.5, 0.2501], ["Ge", "1b", 0, 0, 0.5]], "relaxed_in": "r²SCAN", "starting_structure": "a calculated one from the Alexandria database"}, "ground_state": {"method": "r²SCAN", "program": "our DFT code", "energy_above_hull_meV_per_atom": 36, "magnetic_order": "none"}, "run_times": {"this_property": ["Our DFT code, r²SCAN single point with Bader charges (8 atoms, 810 k-points): 19 s on 4 vCPUs (AMD EPYC)."]}}